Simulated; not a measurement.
{"formula": "Ba6Ge2ON", "space_group": "P2_1/c", "property": "relaxed structure and formation energy", "method": {"name": "r²SCAN+rVV10", "program": "dft"}, "notes": ["A learned potential took the relaxation's first steps, and DFT finished it. No distortion of lower symmetry was looked for, except any that an order of spins or orbitals brings, so the crystal may be unstable against one.", "The hull is built from a list of measured and predicted phases of these elements, in the same method. Most of those were relaxed by a learned potential and then loosely by DFT, which in a few left the potential's cell as it was.", "The states at the Fermi level are averaged over about 0.1 eV.", "A label such as Ba1 counts that element's sites, in the structure's order.", "The formation energy is relative to bcc Ba, diamond Ge, O₂ molecules and N₂ molecules.", "Our list of phases has no other structure of this formula, so none was compared."], "values": {"formation_energy_eV_per_atom": -1.106, "energy_above_hull_meV_per_atom": 25, "cohesive_energy_eV_per_atom": 4.02, "band_gap_eV": 0.0, "states_at_fermi_level_per_eV_per_atom": 0.74, "unenhanced_sommerfeld_coefficient_mJ_per_K2_per_mol_of_atoms": 1.75, "density_g_per_cm3": 5.37, "volume_Å3_per_atom": 30.9, "magnetic_order": "none", "dimensions_of_bonding": 3, "is_polar": false, "nearest_neighbours_Å": {"Ba–N": 2.71, "Ba–O": 2.74, "Ba–Ge": 3.34}, "neighbours": {"Ba1": "1 N at 2.72 Å, 1 O at 2.74 Å (N–Ba–O 159°) and 3 Ge (1 at 3.38, 1 at 3.65 and 1 at 3.80 Å) [1 more Ge at 4.42 Å]", "Ba2": "1 N at 2.71 Å, 1 O at 2.75 Å (N–Ba–O 159°) and 3 Ge (1 at 3.39, 1 at 3.66 and 1 at 3.79 Å) [1 more Ge at 4.42 Å]", "Ba3": "1 N at 2.71 Å, 1 O at 2.75 Å (N–Ba–O 158°), 4 Ge (2 at 3.34 to 3.56 and 2 at 4.13 to 4.25 Å) and 8 Ba at 3.82 to 3.90 Å", "Ge": "10 Ba at 3.34 to 4.25 Å [2 more Ba at 4.42 Å]", "O": "6 Ba (2 at 2.74 and 4 at 2.75 Å) [OBa₆ octahedron]", "N": "6 Ba (4 at 2.71 and 2 at 2.72 Å) [NBa₆ octahedron]"}, "lowest_mixture_of_other_formulas": [{"formula": "Ba3GeO", "space_group": "Pnma", "share_of_atoms": 0.5, "formation_energy_eV_per_atom": -1.563, "structure_is_from": "the Materials Project"}, {"formula": "Ba2Ge", "space_group": "Pnma", "share_of_atoms": 0.203, "formation_energy_eV_per_atom": -0.662, "structure_is_from": "the Materials Project"}, {"formula": "Ba12N7", "space_group": "P2/m", "share_of_atoms": 0.184, "formation_energy_eV_per_atom": -0.672, "structure_is_from": "our own calculations"}, {"formula": "Ba3Ge2N2", "space_group": "P2_1/m", "share_of_atoms": 0.113, "formation_energy_eV_per_atom": -0.808, "structure_is_from": "the Materials Project"}], "energy_above_that_mixture_meV_per_atom": 25}, "structure": {"cell": {"a": 7.566, "b": 7.61, "c": 13.128, "beta": 125.16}, "sites": [["Ba", "4e", 0.1854, 0.219, 0.465], ["Ba", "4e", 0.2488, 0.7212, 0.4658], ["Ba", "4e", 0.3183, 0.0103, 0.2517], ["Ge", "4e", 0.2433, 0.0272, 0.7499], ["O", "2a", 0, 0, 0], ["N", "2d", 0.5, 0, 0.5]], "relaxed_in": "r²SCAN+rVV10", "before_relaxation": {"source": "a calculated one from the Alexandria database", "space_group": "P2_1/c", "cell": {"a": 7.656, "b": 7.788, "c": 13.349, "beta": 124.98}, "sites": [["Ba", "4e", 0.1752, 0.2115, 0.4621], ["Ba", "4e", 0.2538, 0.7141, 0.4631], ["Ba", "4e", 0.3237, 0.0157, 0.252], ["Ge", "4e", 0.2398, 0.0383, 0.7503], ["O", "2a", 0, 0, 0], ["N", "2d", 0.5, 0, 0.5]]}}, "notes_on_the_results": {"notes": ["No lower state came from starting with parallel or opposed spins. The first, coarse run had moments, which died in the relaxation."], "on_the_method": {"known_error": "On compounds with a large volume per atom in our tests, it missed measured formation enthalpies by 0.06 eV per atom and volumes by 1.7% on average. Its competing phases and elements may have used any of our builds. Put on one zero, their energies agreed within 0.13 meV per atom in nine of ten, but about one magnetic run in fifty ended in another state."}}, "run_times": {"relaxation_and_ground_state": ["The learned potential PET-MAD, first guess at the structure, which DFT may not use (20 atoms): 14 s on 4 vCPUs (Intel Xeon).", "r²SCAN+rVV10 single point, 11 runs: from 11 s (20 atoms, 18 k-points, spin-polarised) to 55 s (20 atoms, 72 k-points, spin-polarised, light settings) on 16 vCPUs, summing to 4.5 min.", "r²SCAN+rVV10 relaxation, 2 runs (20 atoms, 72 k-points, spin-polarised, 6 steps): 80 s to 2.2 min each on 16 vCPUs.", "r²SCAN+rVV10 single point with band energies (20 atoms, 72 k-points, bands at 146 k-points): 73 s on 16 vCPUs (Intel Xeon).", "Together these used 2.5 vCPU-hours."]}}